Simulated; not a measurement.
{"subject": "Diffusion of one Cr adatom on bare tetragonal W₂N(001), of the β-Mo₂N type", "series": ["Adatoms on bare tetragonal W₂N(001), of the β-Mo₂N type, in which the adatom changes", "Cr adatoms on bare faces of compounds and semiconductors, in which the substrate changes"], "substrate": "The cell has W₆₄N₃₂ and one adatom, in 12.10 × 12.10 Å at 90°, and is 21.8 Å high. The slab was cut from the bulk crystal, with 4 atomic layers. The lowest 2 are held at the bulk's places. The best arrangements from annealing with the learned potential PET-MAD-S were at most 0.01 eV lower in DFT. Its lattice constants are r²SCAN+rVV10's. This ordered crystal is a model of the cubic phase, whose N atoms are disordered. So a structure in which the slab's atoms have moved far can count some of that gain as binding. The clean slab was relaxed in each semilocal method, also from one random shake, which found nothing lower by over 0.02 eV.", "method": {"rev-vdW-DF2": "Plane-wave PAW in the DFT code, with a cutoff of 510 eV (the middle of a smooth one), 3 × 3 k-points centred on Γ, Gaussian smearing of 0.15 eV extrapolated to zero, and a dipole correction. Spin is collinear, with a free moment. Each site and saddle is converged to 0.03 eV/Å on DFT's own forces, and each saddle's DFT curvature along its path is negative or nearly zero, unless a doubt says otherwise. Forces had an SCF tolerance of 1e-6 eV an atom, which is looser than the default. Each energy had the default, and the program's search for lower electronic states. In a magnetic slab that search keeps the order of the slab's moments.", "r²SCAN+rVV10": "Converged in the same way in the same cell, with a cutoff of 510 eV. Its points began at rev-vdW-DF2's, and it had no search of its own for other sites or paths.", "RPBE": "Converged in the same way in the same cell, with a cutoff of 510 eV. rev-vdW-DF2's points didn't give its barriers, so it had a search of its own, from those paths.", "search": "The learned potential PET-OMat-S v1.0.0, corrected to this case's 206 rev-vdW-DF2 points, proposed the structures. From 9 unlike places it found 5 sites and traced 5 paths between sites. Exchange with the surface's atoms isn't covered. Every energy here is DFT's, but which sites a saddle joins, and the stability of each point in other directions, rest on that corrected potential.", "left_out": "The energies have no zero-point or thermal part, and no spin–orbit coupling. The cell is neutral, and the surface has no defects but those named."}, "known_errors": ["Against 87 measured barriers on flat faces, mostly of metals, r²SCAN+rVV10's median error is 26% (0.08 eV), more often too high than too low, which misses our mark of 20%. Between cases that share an adatom or a substrate and differ by over 0.1 eV, it has the right order in 169 of 186 pairs, with a mean error of 47% of the mean difference. The measurements have errors too, and those of different laboratories sometimes differ severalfold. Only 9 of them aren't on metals (Ge(001), Si(001), TiO2(110), graphene), and there the median error is 31% (0.09 eV), or 26% in PBEsol.", "Against 26 measured adsorption energies of metal atoms, nearly all on metals, r²SCAN+rVV10's median error is 26% (0.53 eV; always guessing the measured median gives 15%), and it binds too strongly in 21. That misses our mark of 10%.", "A harder search from other starts, begun on another potential, was made for 19 random cases of this sort (4 slower ones, on the less symmetric faces above all, had not ended, and may do worse). It changed 1 of 18 barriers by over 0.03 eV (+0.12 eV), and 3 more had a value in only one of the searches. Rearranged structures are only met by chance, and it met one over 0.1 eV below the usual search's lowest in 4 of those cases. In one its lowest site was 0.1 eV (3%) lower.", "Thicker or wider slabs of this sort weren't tried with an adatom."], "meanings": "An adsorption energy is from the clean slab and the free atom, and is negative where the atom binds. A barrier for hopping is the highest saddle on the lowest route that was found from the adatom's lowest site to a copy of it, less that site's energy. A structure counts as rearranged, and not as a site, if an atom of the slab has left its place, or if the adatom lies over 2 Å below where it would touch the slab from above (by covalent radii).", "doubts": ["Some of these results are doubtful; see the notes after them."], "energies_eV": {"barrier for hopping, in the easiest direction": {"rev-vdW-DF2": 0.638, "r²SCAN+rVV10": 0.582, "RPBE": 0.585}, "adsorption energy": {"rev-vdW-DF2": -2.965, "r²SCAN+rVV10": -2.822, "RPBE": -2.34}, "adsorption energy in the rearranged structure": {"rev-vdW-DF2": -3.932}}, "agreement_between_methods": ["The barrier for hopping spans 0.056 eV among these 3 methods, or 9% of their mean size.", "The adsorption energy spans 0.625 eV among these 3 methods, or 23% of their mean size.", "They agree on the sign of each energy that more than one of them gives."], "routes_in_rev-vdW-DF2": {"barrier for hopping, in the easiest direction": "Routes of this height span the whole plane. On the corrected potential one of them has 4 moves, of 2.5, 0.4, 0.4 and 2.4 Å, and advances by (3.0, -3.0) Å."}, "sites_and_saddles_in_rev-vdW-DF2": {"lowest site": {"nearest_neighbours_A": "2 W at 2.73, 2 W at 2.79", "height_over_the_clean_slab's_outermost_atom_A": 1.52, "most_displaced_atom_of_the_slab": "N, by 0.07 Å", "adatom's_Bader_charge_e": 0.23, "adatom's_Hirshfeld_moment_muB": 3.79, "cell's_moment_muB": 3.94, "change_in_the_work_function_eV": -0.07, "atoms_around_the_adatom_A": "Cr 0.00 0.00 0.00; W 1.48 -1.48 -1.75; W -1.48 1.48 -1.75; W 1.49 1.49 -1.83; W -1.49 -1.49 -1.83; N 0.01 -3.07 -1.57; N -3.07 0.01 -1.57; N -0.01 3.07 -1.57; N 3.07 -0.01 -1.57; W 0.00 0.00 -3.54"}, "saddle of the hop": {"energy_over_the_lowest_site_eV": 0.638, "nearest_neighbours_A": "1 N at 2.42, 1 W at 2.55, 1 W at 2.62", "height_over_the_clean_slab's_outermost_atom_A": 1.79, "most_displaced_atom_of_the_slab": "N, by 0.12 Å", "adatom's_Bader_charge_e": 0.29, "adatom's_Hirshfeld_moment_muB": 3.86, "cell's_moment_muB": 3.61, "change_in_the_work_function_eV": -0.13, "adatom's_rough_share_of_the_motion_along_the_path": 0.97, "atoms_around_the_adatom_A": "Cr 0.00 0.00 0.00; N -1.48 0.12 -1.91; W 0.07 -1.40 -2.13; W 0.15 1.68 -2.00; N 1.59 -2.95 -1.84; W -3.00 -1.45 -2.05; W 3.07 -1.39 -2.05; N 1.61 3.17 -1.77; W -2.95 1.61 -2.14; W 3.09 1.61 -2.14; W 1.59 0.13 -3.81"}, "other site 1": {"energy_over_the_lowest_site_eV": 0.465, "nearest_neighbours_A": "1 N at 1.96, 4 W at 2.94", "height_over_the_clean_slab's_outermost_atom_A": 1.68, "most_displaced_atom_of_the_slab": "N, by 0.28 Å", "adatom's_Bader_charge_e": 0.4, "adatom's_Hirshfeld_moment_muB": 3.84, "cell's_moment_muB": 3.87, "change_in_the_work_function_eV": -0.1, "atoms_around_the_adatom_A": "Cr 0.00 0.00 0.00; N 0.00 0.00 -1.96; W -1.58 -1.59 -1.90; W 1.59 1.58 -1.90; W -1.50 1.50 -2.03; W 1.51 -1.51 -2.03; W 0.00 0.00 -4.02"}, "rearranged structure": {"energy_over_the_lowest_site_eV": -0.968, "nearest_neighbours_A": "1 N at 1.81, 1 W at 2.37, 1 W at 2.46, 1 W at 2.81", "height_over_the_clean_slab's_outermost_atom_A": 1.09, "most_displaced_atom_of_the_slab": "N, by 1.75 Å, with its neighbours 1 Cr at 1.81, 2 W at 1.99 Å", "adatom's_Bader_charge_e": 0.4, "adatom's_Hirshfeld_moment_muB": 1.23, "cell's_moment_muB": 1.03, "change_in_the_work_function_eV": 0.06, "atoms_around_the_adatom_A": "Cr 0.00 0.00 0.00; N -1.81 0.06 -0.02; W 1.12 -1.48 -1.48; W 1.23 1.67 -1.33; W -2.03 -1.46 -1.28; W -2.00 1.49 -1.39; W -0.46 0.05 -3.18; N 1.05 1.53 -3.37; W 2.61 0.09 -3.12; N 2.63 -3.01 -1.11; N -1.95 -1.47 -3.37"}}, "in_the_other_searches": {"RPBE": {"lowest site": {"nearest_neighbours_A": "2 W at 2.80, 2 W at 2.86", "size_of_the_adatom's_moment_muB": 3.99}, "saddle of the easiest hop": {"nearest_neighbours_A": "1 N at 2.43, 1 W at 2.65, 1 W at 2.70", "size_of_the_adatom's_moment_muB": 4.14}}}, "clean_surface": {"work_function_eV": {"rev-vdW-DF2": 4.22, "r²SCAN+rVV10": 3.87, "RPBE": 3.7}, "top_layer's_d_band_centre_from_the_Fermi_level_eV": {"rev-vdW-DF2": {"W": -0.22}}, "largest_Hirshfeld_moment_of_an_atom_muB": {"rev-vdW-DF2": 0.0, "r²SCAN+rVV10": 0.42, "RPBE": 0.0}}, "free_atom": {"moment_muB": {"rev-vdW-DF2": 6.0, "r²SCAN+rVV10": 6.0, "RPBE": 6.0}}, "notes_on_the_results": {"doubts": ["The search met a structure in which the atom has gone beneath the surface, or displaced or reacted with its atoms, and which is 0.97 eV lower in rev-vdW-DF2. So any barriers are those of a metastable adatom, and the barrier to that structure, which wasn't calculated, may be lower.", "In rev-vdW-DF2 a path between sites that is lower than the hop leads down into a rearranged structure, on the corrected potential. It wasn't counted as a hop, so the atom may well sink or react before it hops, and no rates are given.", "The clean slab is magnetic in r²SCAN+rVV10 (up to 0.42 μB on an atom), but not in rev-vdW-DF2 and RPBE. That magnetism may be an error of the functional, which its values then carry."]}, "run_times": ["r²SCAN+rVV10 relaxation of a clean slab (96 atoms): 4,241 s on 16 vCPUs (AMD EPYC).", "rev-vdW-DF2 relaxation of a clean slab, 2 runs (96 atoms): 83 to 609 s each on 16 vCPUs (AMD EPYC).", "search for sites and paths on the learned potential PET-OMat-S v1.0.0 (97 atoms): 214 s on 8 vCPUs (Intel Xeon).", "rev-vdW-DF2 single points that steer the search in the DFT code, 6 runs (97 atoms): 185 to 753 s each on 16 vCPUs (AMD EPYC, Intel Xeon).", "search for sites and paths on the learned potential PET-OMat-S v1.0.0, corrected to the DFT points so far, 10 runs (97 atoms): 145 to 8,256 s each on 8 vCPUs (AMD EPYC, Intel Xeon).", "rev-vdW-DF2 points that settle a minimum, and its search for lower states, in the DFT code, 5 runs (97 atoms): 603 to 4,000 s each on 16 vCPUs (AMD EPYC, Intel Xeon).", "rev-vdW-DF2 points that settle a saddle, and its search for lower states, in the DFT code, 5 runs (97 atoms): 534 to 8,015 s each on 16 vCPUs (AMD EPYC, Intel Xeon).", "search for sites and paths on the learned potential PET-OMat-S v1.0.0, corrected to the DFT points so far, 4 runs (97 atoms): 177 to 6,835 s each on 16 vCPUs (AMD EPYC, Intel Xeon).", "rev-vdW-DF2 single points that steer the search in the DFT code, 11 runs (97 atoms): 13 to 28 s each on one H100.", "rev-vdW-DF2 points that settle a minimum, and its search for lower states, in the DFT code, 4 runs (97 atoms): 129 to 237 s each on one H100.", "rev-vdW-DF2 points that settle a saddle, and its search for lower states, in the DFT code, 6 runs (97 atoms): 59 to 302 s each on one H100.", "rev-vdW-DF2 single point of a clean slab, with the search for lower states, in the DFT code (96 atoms): 494 s on 16 vCPUs (AMD EPYC).", "rev-vdW-DF2 states of a free atom in the DFT code (1 atoms): 26 s on 8 vCPUs (AMD EPYC).", "rev-vdW-DF2 single points for the adatom's vibrations in the DFT code, 2 runs (97 atoms): 49 to 58 s each on one H100.", "r²SCAN+rVV10 single point of a clean slab, with the search for lower states, in the DFT code (96 atoms): 2,862 s on 16 vCPUs (AMD EPYC).", "r²SCAN+rVV10 states of a free atom in the DFT code (1 atoms): 31 s on 8 vCPUs (AMD EPYC).", "r²SCAN+rVV10 points that settle a minimum, and its search for lower states, in the DFT code (97 atoms): 107 s on one H100.", "r²SCAN+rVV10 points that settle a saddle, and its search for lower states, in the DFT code (97 atoms): 378 s on one H100.", "RPBE relaxation of a clean slab, 2 runs (96 atoms): 103 to 472 s each on 16 vCPUs (AMD EPYC).", "RPBE single point of a clean slab, with the search for lower states, in the DFT code (96 atoms): 574 s on 16 vCPUs (AMD EPYC).", "RPBE states of a free atom in the DFT code (1 atoms): 25 s on 8 vCPUs (AMD EPYC 9755).", "RPBE points that settle a minimum, and its search for lower states, in the DFT code, 5 runs (97 atoms): 68 to 158 s each on one H100.", "RPBE points that settle a saddle, and its search for lower states, in the DFT code, 5 runs (97 atoms): 48 to 254 s each on one H100.", "RPBE single points that steer the search in the DFT code, 10 runs (97 atoms): 16 to 33 s each on one H100."]}